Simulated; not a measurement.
{"formula": "Lu2Co(SO4)2(TeO3)2", "space_group": "P-1", "property": "band gap and magnetic moments under pressure", "method": {"name": "r²SCAN+U (U = 2.3 eV on Co), from cells of slightly less and more volume with the shape and atoms relaxed, at 0 K", "program": "dft", "known_error": "In our tests of r²SCAN on nine mostly stiff crystals without moments, the gap's dE/d ln V was on average 1.0 eV from the measured one and its dE/dP 7 meV per GPa, though a soft crystal's error per GPa can be many times that, and those tests say nothing of a magnet's slopes."}, "notes": ["The slopes leave out spin–orbit coupling, which can change them.", "The remaining notes are on the crystal's structure and ground state.", "In our tests on oxides, the gap in r²SCAN with a U missed measured ones by 0.5 eV on average, and was about as often too wide as too narrow.", "r²SCAN+U can choose the wrong magnetic order, or give one to a crystal that really has none."], "caution": "Some of these results are doubtful; see the notes after them.", "structure": {"cell": {"a": 5.41, "b": 8.063, "c": 8.006, "alpha": 112.52, "beta": 107, "gamma": 96.84}, "sites": [["Lu", "2i", 0.3363, 0.2677, 0.4703], ["Co", "1a", 0, 0, 0], ["Te", "2i", 0.3684, 0.7317, 0.8492], ["S", "2i", 0.0865, 0.7853, 0.2765], ["O", "2i", 0.037, 0.2179, 0.9159], ["O", "2i", 0.052, 0.7984, 0.7609], ["O", "2i", 0.1227, 0.3115, 0.6833], ["O", "2i", 0.2075, 0.9775, 0.4299], ["O", "2i", 0.2997, 0.6856, 0.2745], ["O", "2i", 0.3697, 0.5707, 0.6063], ["O", "2i", 0.4014, 0.083, 0.166]], "relaxed_in": "r²SCAN+U (U = 2.3 eV on Co)", "starting_structure": "a calculated one from the Materials Project"}, "values": {"gap_slope_with_pressure_meV_per_GPa": -25.4, "gap_slope_with_log_volume_eV": 0.98, "least_direct_gap_slope_with_log_volume_eV": 1.25, "log_moment_slope_with_log_volume": -0.03, "hydrostatic_bulk_modulus_GPa": 38.5}, "ground_state": {"method": "r²SCAN+U", "program": "dft", "energy_above_hull_meV_per_atom": 0, "band_gap_eV": 3.59, "band_gap_with_spin_orbit_eV": 3.58, "magnetic_order": "ferromagnetic", "kind_of_order_is_decided_in_this_method": false}, "notes_on_the_results": {"notes": ["With 2% less and more volume (steps of 0.02 in ln V), and the shape and atoms relaxed, in the same magnetic order, the pressure changes by +0.80 and −0.74 GPa, which is a bulk modulus of 38.5 GPa. Each 1% of volume changes a by 0.10%, b by 0.41% and c by 0.27%, and the angles too.", "The r²SCAN+U gap changes by −18 meV when squeezed and by +21 meV when stretched, so dE/d ln V is 0.98 eV and dE/dP is −25.4 meV per GPa.", "The least direct gap changes by −25 meV when squeezed and by +25 meV when stretched, so its dE/d ln V is 1.25 eV and its dE/dP is −32.6 meV per GPa.", "The integral of the spin density's size, which is 0.15 μB per atom, changes by +0.06% when squeezed and by −0.06% when stretched, so d ln m/d ln V is −0.03. The net moment doesn't change.", "A slope of under 1 eV in the volume is within the method's error, so even its sign is unsure.", "The remaining notes are on the crystal's structure and ground state.", "The magnetic order is undecided, since the lowest states are too close to rank with confidence.", "The gap depends on the order: in r²SCAN+U and on the same k-points, another state, with opposed spins and no net moment, has a gap that is 0.11 eV wider."]}, "run_times": {"this_property": ["r²SCAN+U relaxation in a fixed cell, 11 runs (21 atoms, 140 k-points, spin-polarised): from 85 s (3 steps) to 2.7 min (7 steps) on 16 vCPUs (AMD EPYC), summing to 23 min.", "r²SCAN+U single point with band energies, 3 runs (21 atoms, 140 k-points, bands at 67 k-points, spin-polarised): 46 to 59 s each on 16 vCPUs (AMD EPYC), summing to 2.7 min.", "Together these used 6.9 vCPU-hours."]}}